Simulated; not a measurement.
{"property": "core-level binding energies and their shifts (XPS)", "surface": "bare anatase TiO₂(101)", "species": "SiF4 (silicon tetrafluoride), adsorbed whole. 2 of its F are each bonded to 1 Ti of the surface; its Si is bonded to 1 O of the surface.", "structure_from": "r²SCAN+rVV10 in our DFT code relaxed it, after a search with a learned potential. It's the lowest structure found in which the adsorbate stays whole, but the search also met a lower product of a reaction. In that functional it lies at -0.81 eV from the clean slab and the free adsorbate.", "series": ["Core levels after adsorption of the compounds SiX4 on bare anatase TiO₂(101), changing the ligands", "Core levels after adsorption of the compounds MF4 on bare anatase TiO₂(101), changing the central atom M", "Core levels after adsorption of SiF4 on bare oxides, changing the oxide"], "slab": "The slab was cut from the bulk crystal, with 4 corrugated layers, of which the lowest is held. Its back is bare and relaxed. Here its cell has 96 O, 48 Ti, Si and 4 F in all, on 1.16 nm², which makes 0.86 of the added species per nm².", "definition": "A binding energy is the energy that takes one electron out of that atom's core shell, with the other electrons relaxed and the nuclei held, as in the main line of an X-ray photoelectron spectrum (XPS). It counts from the clean face's vacuum level, with the substrate's own lines held where they are on the clean face, as spectra are aligned in practice. A measured spectrum counts from the sample's Fermi level, and so lies several eV lower, so it's the distances between the lines here, the substrate's included, that compare with one. A shift is this line less the other, so that a positive one is a higher binding energy. Its initial-state part is the change in the depth of the shell's Kohn–Sham level without a hole, and its final-state part is the rest, which is negative where the hole is better screened. Satellites, multiplets and vibrations are left out.", "method": "Plane-wave PAW DFT in VASP 6.6.1, in r²SCAN, HSE06 and PBEsol, all on that one structure, with a cutoff of 450 eV, real-space projectors, Gaussian smearing of 0.05 eV, the Γ point, and the Coulomb kernel cut off across the vacuum. The PAW files are O, Ti_sv, Si_GW and F. Each energy is the difference of two self-consistent total energies, with and without the hole (ΔSCF). The hole is spherical and has no spin, and the rest of the core is frozen. The runs have no spin. The electron leaves the slab. Our own classical correction turns the thin slab, with a hole in every cell, into a thick solid with one hole. It treats the hole as a charge in a layered dielectric (after Komsa and Pasquarello, Phys. Rev. Lett. 110, 095505, 2013), whose permittivity is the slab's own answer to a field in r²SCAN. With a hole the bands' fillings are held, with few or no empty bands, so VASP's warnings of too few bands and of their order are expected. The energy is minimised until a step gains under 3 meV, or for at most 16 steps (twice, if those still gain over 30), in PBEsol from the ground state's orbitals, and then in each other functional from the last one's. That aims at the state which grows out of the ground state, though where the hole pulls an empty level down, electrons can drift into it. Charges are Bader's, from critic2, and count the hole's own. They're only a rough guide to a shift, since a hole makes its atom's basin swell, and the border between two atoms of one element moves easily. So a species' gain of Bader electrons overstates what the hole draws from the slab, most of all where its atom is bonded to the surface. A bond here is a distance within about 0.4 Å of the sum of two covalent radii.", "scale": "The calculation gives only differences, so each functional is made to match one measured line of each element, which no shift depends on: Si 2p3/2 at 107.1 eV in SiH4 gas (our estimate from the 107.3 eV that Ozaki et al., 2016 give for Si 2p, which we take for the doublet's centre); F 1s at 694.31 eV in HF gas (as given by Beach, 1985); O 1s at 539.9 eV in H2O gas (as given by Ozaki et al., 2016); Ti 2p3/2 at 453.8 eV from the Fermi level in titanium (as given by the X-Ray Data Booklet), with HSE06 made to match r²SCAN on TiCl4 gas instead. ", "known_errors": "Our lab check was on OH, water and small molecules on oxides, half of them on TiO₂. r²SCAN missed 14 measured shifts between two lines of one element in one sample by 0.30 eV on average, or 11% of their mean size (HSE06 by 0.31 eV and PBEsol by 0.29 eV), and by 1.1 at most, and had the right sign in 14 of the 14 of 0.2 eV or more. It missed 4 distances between lines of unlike elements by 0.34 eV on average, or 0.16% (HSE06 by 0.26 eV and PBEsol by 0.53 eV), and by 0.5 at most. That met our own marks. It had no case like this one, with such a species on this sort of substrate, so these values' errors may be larger. A transition metal's own line in a compound is less sure: r²SCAN missed 6 measured shifts of Ti, Cr, Fe and Co between gases by 0.45 eV on average, or 18% (HSE06 by 0.30 eV). The scale of Ti is set in a metallic crystal, and carries over to other materials less well. On such scales r²SCAN's binding energies of gases were off from measurements by -0.1 to +0.1 eV for Sn, -1.2 to -0.3 eV for Ti, -1.1 to -0.3 eV for Cr, +0.3 to +0.4 eV for Fe and +0.2 to +0.9 eV for Co (at most 0.3%), and no other element was tested. A distance between such a line and another element's has that error too, and shifts between like compounds should be surer. On the molecules by which we chose the PAW files, r²SCAN's shifts differed on average from those of all-electron PySCF, whose whole core relaxes, by 0.18 eV for Si (7%; 6 molecules; 0.11 eV in the final-state part alone), 0.03 eV for F (3%; 8 molecules; 0.01 eV in the final-state part alone), 0.03 eV for O (2%; 8 molecules; 0.05 eV in the final-state part alone) and 0.09 eV for Ti (3%; 3 molecules; 0.10 eV in the final-state part alone). In tests on a few insulators and semiconductors, a line moved by 0.03 eV on average and 0.16 at most with the holes twice as far apart, at the same coverage (21 holes, in PBEsol); by 0.03 eV on average and 0.10 at most with a thicker slab (9 holes, in PBEsol); by 0.01 eV on average and 0.08 at most with a finer k-mesh (15 holes, in PBEsol); by 0.03 eV on average and 0.13 at most with a cutoff of 600 eV and exact projectors (9 holes, in r²SCAN). Between our thin slabs of one compound, the distance of the substrate's own lines from each other varies by up to about 0.4 eV (0.7 in SrTiO₃). No shift of a surface species from a free molecule was checked against measurements, and such a one also has the error of the face's vacuum level. The lines are for this coverage, and include the field of the species in the other cells. In three PBEsol tests outside metals, a quarter of the coverage moved a line by 0.14 to 0.37 eV, or 14 to 27% of the species' change to the vacuum level. A line also depends on its structure: bonds 0.02 Å shorter moved one molecule's Hf 4f by 0.22 eV.", "substrate": {"about": "Its own lines are of a hole on one atom near the clean slab's middle, which is only 6 Å under its outermost atoms, moved by their initial-state shifts to the mean of that element's atoms there.", "binding_energy_eV": {"Ti 2p3/2": {"r²SCAN": 463.4, "HSE06": 463.7, "PBEsol": 462.98}, "O 1s": {"r²SCAN": 535.58, "HSE06": 535.64, "PBEsol": 535.67}}, "electronic_permittivity_in_the_slab's_middle_in_r²SCAN": 5.3, "change_of_the_vacuum_level_from_the_clean_face's_in_r²SCAN_eV": 0.73}, "lines": [{"line": "Si 2p3/2", "atom": "Si1", "which_is": "Si in SiF4, bonded to 4 F, and to O of the surface", "atoms_like_it_with_itself": 1, "bond_lengths_ang": {"F": [1.57, 1.57, 1.72, 1.72], "surface O": [1.73]}, "height_over_the_clean_face's_outermost_heavy_atom_ang": 1.4, "binding_energy_eV": {"r²SCAN": 109.2, "HSE06": 109.34, "PBEsol": 108.85}, "shifts": [{"from": "free SiF4's Si bonded to 4 F", "eV": {"r²SCAN": -2.67, "HSE06": -2.63, "PBEsol": -2.74}, "initial-state_part_in_r²SCAN_eV": -0.55, "final-state_part_in_r²SCAN_eV": -2.12}], "in_r²SCAN": {"bader_charge_without_and_with_the_hole_e": [3.27, 3.54], "species'_gain_of_bader_electrons_with_the_hole": 0.31, "correction_for_the_hole's_images_already_included_eV": 3.43}}, {"line": "F 1s", "atom": "F2", "which_is": "F in SiF4, bonded to Si, and to Ti of the surface", "atoms_like_it_with_itself": 2, "bond_lengths_ang": {"Si": [1.72], "surface Ti": [2.1]}, "height_over_the_clean_face's_outermost_heavy_atom_ang": 1.2, "binding_energy_eV": {"r²SCAN": 691.34, "HSE06": 691.37, "PBEsol": 691.25}, "shifts": [{"from": "free SiF4's F bonded to Si", "eV": {"r²SCAN": -3.23, "HSE06": -3.19, "PBEsol": -3.27}, "initial-state_part_in_r²SCAN_eV": -0.87, "final-state_part_in_r²SCAN_eV": -2.36}], "in_r²SCAN": {"bader_charge_without_and_with_the_hole_e": [-0.81, -0.03], "species'_gain_of_bader_electrons_with_the_hole": 0.17, "correction_for_the_hole's_images_already_included_eV": 3.38}}, {"line": "F 1s", "atom": "F3", "which_is": "F in SiF4, bonded to Si", "atoms_like_it_with_itself": 2, "bond_lengths_ang": {"Si": [1.57]}, "height_over_the_clean_face's_outermost_heavy_atom_ang": 2.3, "binding_energy_eV": {"r²SCAN": 691.54, "HSE06": 691.54, "PBEsol": 691.48}, "shifts": [{"from": "free SiF4's F bonded to Si", "eV": {"r²SCAN": -3.04, "HSE06": -3.01, "PBEsol": -3.04}, "initial-state_part_in_r²SCAN_eV": -1.5, "final-state_part_in_r²SCAN_eV": -1.54}], "in_r²SCAN": {"bader_charge_without_and_with_the_hole_e": [-0.82, 0.01], "species'_gain_of_bader_electrons_with_the_hole": 0.15, "range_of_the_like_atoms'_initial-state_shifts_from_this_one_eV": [0.0, 0.06], "correction_for_the_hole's_images_already_included_eV": 3.62}}, {"line": "O 1s", "atom": "O4", "which_is": "surface O bonded to 3 Ti, and to Si of the species", "atoms_like_it_with_itself": 1, "bond_lengths_ang": {"Ti": [2.11, 2.11, 2.21], "species Si": [1.73]}, "height_over_the_clean_face's_outermost_heavy_atom_ang": -0.3, "binding_energy_eV": {"r²SCAN": 537.12, "HSE06": 537.25, "PBEsol": 537.12}, "shifts": [{"from": "the substrate's own line", "eV": {"r²SCAN": 1.53, "HSE06": 1.61, "PBEsol": 1.45}, "initial-state_part_in_r²SCAN_eV": 0.61, "final-state_part_in_r²SCAN_eV": 0.92}], "in_r²SCAN": {"bader_charge_without_and_with_the_hole_e": [-1.44, -0.88], "correction_for_the_hole's_images_already_included_eV": 3.15}}, {"line": "Ti 2p3/2", "atom": "Ti5", "which_is": "surface Ti bonded to 5 O, and to F of the species", "atoms_like_it_with_itself": 2, "bond_lengths_ang": {"O": [1.82, 1.84, 1.88, 2.05, 2.11], "species F": [2.1]}, "height_over_the_clean_face's_outermost_heavy_atom_ang": -0.7, "binding_energy_eV": {"r²SCAN": 463.44, "HSE06": 463.72, "PBEsol": 463.02}, "shifts": [{"from": "the substrate's own line", "eV": {"r²SCAN": 0.05, "HSE06": 0.02, "PBEsol": 0.04}, "initial-state_part_in_r²SCAN_eV": -0.2, "final-state_part_in_r²SCAN_eV": 0.25}], "in_r²SCAN": {"bader_charge_without_and_with_the_hole_e": [2.3, 2.1], "correction_for_the_hole's_images_already_included_eV": 3.02}}], "agreement_of_the_functionals": {"shifts_whose_sign_they_agree_on": 4, "shifts_whose_sign_they_disagree_on": 0, "other_shifts_within_0.1_eV_of_zero_in_one_or_more": 1, "their_mean_span": "0.08 eV, or 4% of the shifts' mean size"}, "clean_face's_top_atoms'_binding_energies_in_r²SCAN_eV": ["O bonded to 2 Ti, 0.0 Å deep: 535.58", "Ti bonded to 5 O, 0.9 Å deep: 463.26", "O bonded to 3 Ti, 0.6 Å deep: 535.92", "Ti bonded to 6 O, 1.4 Å deep: 463.46", "O bonded to 3 Ti, 1.4 Å deep: 535.66", "O bonded to 3 Ti, 2.4 Å deep: 536.18"], "structure": {"about": "In Å, with z along the outward normal. The atoms with lines are numbered, and the rest of the species and the slab's nearest atoms follow.", "cell_ang": [[11.325, 0.0, 0.0], [0.0, 10.247, 0.0], [0.0, 0.0, 26.0]], "atoms": ["Si1 0.00 0.00 0.00", "F2 -1.71 -0.06 -0.18", "F3 0.00 -1.28 0.91", "O4 0.00 0.18 -1.72", "Ti5 -2.00 0.71 -2.12", "F 1.71 -0.06 -0.18", "F 0.00 1.36 0.79", "O -1.96 2.37 -1.37", "O -1.85 1.62 -3.70", "O -3.81 0.19 -2.06", "O -1.86 -1.19 -2.86", "Ti 2.00 0.71 -2.12", "Ti 0.00 -1.69 -2.90", "O 1.86 -1.19 -2.86", "O 1.96 2.37 -1.37", "O 0.00 -2.80 -1.45", "O 3.81 0.19 -2.06", "Ti -1.89 3.47 -2.81", "Ti -3.77 -1.65 -2.85", "O 1.85 1.62 -3.70", "O 0.00 -1.26 -4.89"]}, "run_times": ["the ground state of a slab in VASP, in PBEsol and then r²SCAN and then HSE06, with its answer to a field (149 atoms): 5,618 s on 16 vCPUs (Intel Xeon).", "a core hole of a slab in VASP, in PBEsol and then r²SCAN and then HSE06, 5 runs (149 atoms): 2,073 to 3,490 s each on 16 vCPUs (AMD EPYC, Intel Xeon)."]}